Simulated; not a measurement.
{"formula": "Sr6TiO8", "space_group": "Fm-3m", "property": "point defect", "of": {"defect": "Ti vacancy"}, "method": {"name": "HSE06 supercell at one k-point, with the atoms held where r²SCAN left them after a search in PBEsol, and corrected for its size", "program": "VASP 6.6.1, with our DFT code for the band gap and the permittivities, and pydefect 0.10.1 for the correction", "known_error": "This sort of defect wasn't checked systematically, but donors' levels deeper than 0.1 eV were 0.3 eV from measured ones on average, and anion vacancies' 0.5 eV; it binds localised holes less deeply than our study in r²SCAN, by up to 2 eV in the widest gaps."}, "notes": ["The remaining notes are on the crystal's structure and ground state.", "In a wide-gap oxide of Ti, V, Nb, Ta, Mo or W, the gap in r²SCAN is typically 0 to 15% below the measured edge of absorption, by our tests."], "caution": "Some of these results are doubtful; see the notes after them.", "structure": {"cell": {"a": 10.024}, "sites": [["Sr", "24d", 0, 0.25, 0.25], ["Ti", "4a", 0, 0, 0], ["O", "8c", 0.25, 0.25, 0.25], ["O", "24e", 0.203, 0, 0]], "relaxed_in": "r²SCAN", "starting_structure": "a guess, made by putting other elements into a structure that a learned potential had relaxed, and scaling its cell"}, "values": {"stable_charges": null, "transition_levels": null}, "ground_state": {"method": "r²SCAN", "program": "our DFT code", "energy_above_hull_meV_per_atom": 74, "magnetic_order": "none"}, "notes_on_the_results": {"notes": ["Charges from +2 to −4 were calculated, in a supercell of 60 atoms whose images lie 10.0 Å apart. There, at one mean-value k-point, away from Γ, VASP relaxed 27 defect structures with PBEsol, and then, with r²SCAN, the best at each charge that the defect held. A relaxation stops, often at its first step in the second functional, once it is predicted to gain under 4 meV more in the first or 8 meV in the second, and that gain is counted. One that runs out of steps may have up to 50 meV left. The size correction (after Kumagai and Oba) uses a static permittivity of 21.", "VASP then ran HSE06 on eight of the defect's structures and on the perfect cell, with the atoms held. Those are the states that were stable in r²SCAN or might become so, and the hybrid hasn't tested any other charge. The valence-band top is the perfect cell's highest level, moved by r²SCAN's step from its k-point to the true top, and the gap of 4.7 eV is HSE06's by our DFT code.", "Its levels in HSE06 aren't settled, since not every run finished soundly.", "Counting from the valence-band top, the study from r²SCAN's energies, in the same gap, has (+2/+1) at 0.09 eV; (+1/−2) at 1.16 eV; (−2/−3) unsettled at 1.46 eV; (−3/−4) at 2.18 eV. That study's energy at a charge of −3 isn't plain r²SCAN's, whose self-interaction tends to spread a carrier. The trapped hole's energy is taken from its orbital, as calculated in the same structure without that carrier. Not all of that study's levels are settled.", "These further numbers aren't settled. By HSE06's own states, at +2, 0, −2, −3 and −4, (+2/0) lies 0.36 eV above the valence-band top, (0/−3) lies 1.47 eV above the valence-band top and (−3/−4) lies 1.86 eV above the valence-band top."]}, "run_times": {"this_property": ["Our DFT code, r²SCAN single point (15 atoms, 4×4×4 k-mesh): 6 s on 4 vCPUs (AMD EPYC).", "Our DFT code, HSE06 single point with band energies (15 atoms, 3×3×3 k-mesh, bands at 1 k-point): 20 s on 16 vCPUs (AMD EPYC).", "Our DFT code, r²SCAN single point with band energies (15 atoms, 4×4×4 k-mesh, bands at 4 k-points): 7 s on 4 vCPUs (AMD EPYC).", "Our DFT code, r²SCAN DFPT Γ-point phonons, permittivity and Born charges with their ground state (15 atoms, 4×4×4 k-mesh, further k-points of its own for the field's response): 46 s on 16 vCPUs (AMD EPYC).", "pydefect, finite-size charge corrections, 39 runs: 2 to 5 s each on 4 vCPUs, summing to 1.7 min.", "Its runs, timed or not, include those on the perfect crystal, and the semilocal search for the defect's structures."]}}